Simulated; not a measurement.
{"formula": "MoIr3", "space_group": "P6_3/mmc", "property": "lattice thermal conductivity", "of": {"temperature_K": 600}, "method": {"name": "the phonons' Boltzmann equation with three-phonon, four-phonon and isotope scattering but none by electrons, and wave-like tunnelling between branches, on forces from r²SCAN", "program": "The DFT code, phono3py 4.13 and FourPhonon 1.3, with our own scripts for the force constants", "known_error": "In our test on six metals, against the lattice's part in published calculations that have the electrons' scattering, three came within 15% and three were about 2 to 4 times too high, and four carbides and nitrides that we checked for their high values were 4 to 9 times too high."}, "notes": ["The conductivity is a mean over directions, for the perfect lattice as it is at 0 K, whether or not that survives to this temperature.", "The force constants were fitted to the forces in 78 randomly displaced supercells, without the long-range forces of Born charges, which need a gap.", "In r²SCAN the crystal has no gap, or one of under 0.1 eV. Heat that electrons carry, which is most of a good metal's, is left out, and so is their scattering of phonons. In our test, InAs, InSb and black phosphorus, whose calculated gaps are under 0.1 eV, came within 13% of their measured conductivities. Cu, TiC and θ-TaN came within 15% of the lattice's part in published calculations that have that scattering, but W was 4 times as high. Al was about 2 to 3.5 times as high as published even without it.", "The strongest bonds set the cubic forces' share, which says little of a loosely held atom.", "The carriers' medians are weighted by the heat that each mode carries, and that of the free path needn't be the product of the other two. These medians follow whichever modes still carry the heat, so more scattering can raise them.", "Branches are counted from the lowest at each wavevector.", "The phonons' mesh has 1,573 wavevectors, and a listed mode's share of the heat is that of all its equivalent wavevectors together. The modes nearest Γ also stand for the longer waves that the mesh misses, so their shares, and those of the lowest frequencies, depend on the mesh. The four-phonon rates are sampled at random, so the lifetime and share of a mode that is scattered mostly that way can be far off.", "Tunnelling between branches is in the conductivity, and is left out of the shares of the heat and of the medians. Tunnelling isn't calculated again for any figure in grains, with one isotope or without four-phonon scattering.", "The grains' walls are taken to scatter every phonon.", "The heat capacity and the diffusivity too are the vibrations' alone.", "The supercells' electrons are smeared by 0.2 eV, which weakens any anomaly that comes from the Fermi surface.", "Wavevectors q are in the reciprocal axes of the conventional cell.", "The values leave out spin–orbit coupling."], "caution": "Some of these results are doubtful; see the notes after them.", "values": {"conductivity_W_per_m_K": 7.1, "conductivity_by_axis_W_per_m_K": {"a": 6.3, "b": 6.3, "c": 8.8}, "isotopically_pure_conductivity_W_per_m_K": 7.3, "conductivity_in_100_nm_grains_W_per_m_K": 5.8, "lattice_thermal_diffusivity_mm2_per_s": 2.5, "isochoric_heat_capacity_MJ_per_m3_K": 2.84, "heat_carriers": {"median_free_path_nm": 15, "median_speed_km_per_s": 2.2, "median_lifetime_ps": 7.5, "percent_of_heat_capacity_that_carries_half_the_heat": 4.1}, "frequency_below_which_heat_is_carried_cm-1": {"50%": 104, "90%": 166}, "percent_of_heat_by_frequency_cm-1": {"0 to 40": 10, "40 to 60": 9, "60 to 80": 15, "80 to 100": 14, "100 to 120": 11, "120 to 140": 14, "140 to 160": 16, "160 to 180": 6, "180 to 200": 3, "over 200": 3}, "percent_of_heat_by_branch": {"1": 15, "2": 18, "3": 23, "4": 3, "5": 3, "6": 4, "7 to 24": 35}, "modes_that_carry_the_most_heat": [{"branch": 3, "at": "q = (1/11, 0, 0)", "equivalent_wavevectors": 6, "frequency_cm-1": 36, "speed_km_per_s": 5.6, "lifetime_ps": 28, "percent_of_heat": 3.1}, {"branch": 3, "at": "q = (1/11, 0, 1/13)", "equivalent_wavevectors": 12, "frequency_cm-1": 49, "speed_km_per_s": 5.4, "lifetime_ps": 16, "percent_of_heat": 2.9}, {"branch": 3, "at": "q = (1/11, 1/11, 1/13)", "equivalent_wavevectors": 12, "frequency_cm-1": 68, "speed_km_per_s": 5.1, "lifetime_ps": 12, "percent_of_heat": 1.6}, {"branch": 3, "at": "q = (2/11, 1/11, 1/13)", "equivalent_wavevectors": 24, "frequency_cm-1": 94, "speed_km_per_s": 4.4, "lifetime_ps": 8.7, "percent_of_heat": 1.5}, {"branch": 3, "at": "q = (1/11, 0, 2/13)", "equivalent_wavevectors": 12, "frequency_cm-1": 74, "speed_km_per_s": 5.0, "lifetime_ps": 12, "percent_of_heat": 1.5}, {"branch": 3, "at": "q = (2/11, 0, 1/13)", "equivalent_wavevectors": 12, "frequency_cm-1": 76, "speed_km_per_s": 5.0, "lifetime_ps": 10, "percent_of_heat": 1.2}, {"branch": 3, "at": "q = (0, 0, 1/13)", "equivalent_wavevectors": 2, "frequency_cm-1": 35, "speed_km_per_s": 5.8, "lifetime_ps": 27, "percent_of_heat": 1.1}, {"branch": 2, "at": "q = (1/11, 0, 1/13)", "equivalent_wavevectors": 12, "frequency_cm-1": 28, "speed_km_per_s": 3.1, "lifetime_ps": 17, "percent_of_heat": 1.0}], "heat_capacity_weighted_anharmonic_linewidth_percent_of_frequency": 0.73, "cubic_forces_at_classical_thermal_displacements_percent_of_harmonic": 19, "four_phonon_percent_of_heat_carrying_phonons_scattering": 19, "tunnelling_percent_of_conductivity": 3}, "structure": {"cell": {"a": 5.502, "c": 4.387}, "sites": [["Mo", "2c", "1/3", "2/3", 0.25], ["Ir", "6h", 0.8336, 0.6672, 0.25]], "relaxed_in": "r²SCAN", "starting_structure": "a measured one from the Crystallography Open Database"}, "ground_state": {"method": "r²SCAN", "program": "dft", "energy_above_hull_meV_per_atom": 0, "magnetic_order": "none"}, "notes_on_the_results": {"notes": ["Its phonons live so long that scattering by electrons, which is left out, may well dominate. So the conductivity may be several times too high, and fall too fast with temperature.", "The conductivity would be 37% higher without four-phonon scattering, and 2% lower in the relaxation-time approximation.", "Our own correction for the longest sound waves, which phono3py's mesh samples poorly, gives 5% of the conductivity.", "A separate calculation of its harmonic spectrum, by frozen waves, found no imaginary mode at its own wavevectors."]}, "run_times": {"this_property": ["Drawing of randomly displaced supercells: 1 s on 4 vCPUs (AMD EPYC).", "r²SCAN single point, 82 runs: from 15 s (24 atoms, 60 k-points) to 1.8 min (40 atoms, 45 k-points) on 16 vCPUs, summing to 64 min.", "phono3py and FourPhonon, phonon Boltzmann transport with three-phonon scattering and randomly sampled four-phonon processes, after a fit of force constants to given forces (8 atoms, 1,573 three-phonon q-points): 3.8 min on 16 vCPUs (AMD EPYC).", "Together these used 18 vCPU-hours."]}}